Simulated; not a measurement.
{"formula": "Ba2V2O7", "space_group": "P-1", "property": "quasiparticle band gap", "method": {"name": "G₀W₀ from r²SCAN with the DFT code's correction for the incomplete basis, without phonons or spin–orbit coupling, but for the values that name the coupling", "program": "The DFT code, with the basis correction from", "known_error": "In our tests on 28 compounds of Ti, V or Cr, G₀W₀ from r²SCAN with the basis correction and the self-energy's diagonal alone missed 9 measured band gaps by 0.3 eV on average (by 6% in the median) and by 0.9 at worst, and was too wide in 7 and too narrow in 2. It lay from 0.27 eV below to 2.61 eV above the 19 measured optical gaps, which excitons can lower, and differed from them by 32% in the median. Spin–orbit coupling was included in 24 of those tests."}, "notes": ["For the gap with spin–orbit coupling, each band edge is moved as the coupling moves it in r²SCAN.", "Excitons absorb light below this gap: by some tens of meV in a covalent semiconductor, by up to several tenths of an eV in an oxide, and by 1 to 4 eV where molecular ions or separate groups, such as NO₂⁻ or VO₄³⁻, hold them.", "Coordinates of k are in the reciprocal axes of the conventional cell.", "The remaining notes are on the crystal's structure and ground state.", "A crystal with this formula and space group has been made, but this one began from another, predicted structure, and needn't have the same arrangement of atoms."], "caution": "Some of these results are doubtful; see the notes after them.", "values": {"band_gap_eV": 4.85, "gap_type": "indirect, but nearly direct", "valence_top_at": "zone-boundary point k = (0.5, 0.5, 0.5)", "conduction_bottom_at": "zone-boundary point k = (0.5, 0.5, 0)", "least_direct_gap_eV": 4.87, "least_direct_gap_at": "zone-boundary point k = (0.5, 0.5, 0.5)", "numerical_error_eV": 0.25, "quasiparticle_weight_at_valence_top": 0.74, "quasiparticle_weight_at_conduction_bottom": 0.73, "gap_between_the_same_states_in_r²SCAN_eV": 3.19, "gap_between_the_same_states_with_bare_exchange_eV": null, "band_gap_with_spin_orbit_eV": 4.84, "least_direct_gap_with_spin_orbit_eV": 4.87}, "structure": {"cell": {"a": 7.105, "b": 7.378, "c": 7.632, "alpha": 89.06, "beta": 63.13, "gamma": 84.05}, "sites": [["Ba", "2i", 0.1986, 0.4334, 0.2257], ["Ba", "2i", 0.2591, 0.8558, 0.8059], ["V", "2i", 0.2126, 0.947, 0.3433], ["V", "2i", 0.3324, 0.339, 0.7347], ["O", "2i", 0.0357, 0.8978, 0.6071], ["O", "2i", 0.1516, 0.2315, 0.9286], ["O", "2i", 0.2174, 0.4335, 0.5983], ["O", "2i", 0.2221, 0.7986, 0.1799], ["O", "2i", 0.3699, 0.1104, 0.2334], ["O", "2i", 0.3984, 0.5082, 0.8406], ["O", "2i", 0.4453, 0.8187, 0.4017]], "relaxed_in": "r²SCAN", "starting_structure": "a guess, made by putting other elements into another crystal's structure, and relaxing or resizing it with learned potentials"}, "ground_state": {"method": "r²SCAN", "program": "dft", "energy_above_hull_meV_per_atom": 48, "band_gap_eV": 3.18, "magnetic_order": "none"}, "notes_on_the_results": {"notes": ["Other k-points, in another valley or along a flat band, lie so near an edge in energy that whether the gap is direct is too close to tell. Taken at face value, the valence band is about as high at a point near k = (0.26, 0.3, 0.39) as at the zone-boundary point k = (0.5, 0.5, 0.5), and the conduction band is 0.01 eV higher at the zone-boundary point k = (0.5, 0, 0) than at the zone-boundary point k = (0.5, 0.5, 0).", "In r²SCAN the valence-band top is at a point near k = (0.26, 0.3, 0.39), where G₀W₀'s band is too near its own top to tell which is higher.", "On 18 k-points, with the screening and the empty bands cut off at 100 eV, G₀W₀'s gap is an unconverged 5.20 eV between the final edge states. Extrapolating the mesh, from 8 and 18 points, changes that by −0.01 eV. The DFT code's own correction for the incomplete basis, taken from two further runs on that finer mesh, one without it and one with it and with the program's own choice of bands and screening cutoff, changes it by −0.34 eV. An edge lies between the mesh's points, where the correction is interpolated. The numerical error is about ±0.25 eV, mostly from the basis. The basis's share of that error isn't measured for this crystal, but is taken as 40% of the correction, and at least 0.25 eV.", "An edge lies at a k-point that only the coarser mesh has, so the gap with bare exchange isn't given.", "The compact d levels of V converge very slowly with the basis in GW, so where they form a band edge, the gap rests on the DFT code's correction for that basis, and may be off by a few tenths of an eV. Its accuracy isn't established for V, where the error may be larger.", "Spin–orbit coupling changes r²SCAN's gap by under 0.02 eV.", "As is usual, this G₀W₀ takes only the self-energy's diagonal, and linearises the quasiparticle equation. The weights Z are from the runs without the basis correction.", "The DFT code gives the quasiparticle levels and their correction for the basis, and our own scripts extrapolate them in k-points and interpolate them onto a denser mesh of k-points.", "The remaining notes are on the crystal's structure and ground state.", "The crystal lies 48 meV per atom above another structure of this formula, one from the Materials Project in space group P-1 too but with its atoms arranged differently."]}, "run_times": {"this_property": ["G₀W₀@r²SCAN quasiparticle energies with their ground state, 2 runs (22 atoms, 894 bands, 100 eV screening cutoff): 54 s (2×2×2 k-mesh) and 81 s (18 k-points) on 16 vCPUs (Intel Xeon).", "r²SCAN single point with band energies, 2 runs (22 atoms, 36 k-points): 8 s (bands at 3 k-points) and 9 s (bands at 8 k-points) on 16 vCPUs (Intel Xeon).", "G₀W₀@r²SCAN quasiparticle energies without the basis correction, with their ground state (22 atoms, 18 k-points, 894 bands, 100 eV screening cutoff): 5.4 min on 4 vCPUs (Intel Xeon).", "G₀W₀@r²SCAN quasiparticle energies with the basis correction, with their ground state (22 atoms, 18 k-points, 572 bands, 100 eV screening cutoff): 5.4 min on 4 vCPUs (Intel Xeon).", "r²SCAN+SOC single point with band energies (22 atoms, 36 k-points, with a search for the band edges over many further k-points): 37 s on 16 vCPUs (Intel Xeon).", "Together these used 94 vCPU-minutes."]}}